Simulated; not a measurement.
{"formula": "ScZrPtGa", "space_group": "Amm2", "property": "orbital make-up of the electronic states", "method": {"name": "r²SCAN, with Löwdin's projections of the states", "program": "our DFT code", "known_error": "In our tests on 61 crystals, our DFT code and VASP agreed within 0.05 eV on a centre and 1 point on a share nine times in ten, but another choice of orbitals often changes a share by 10 to 60% of itself, and typically moves a centre by 0.1 eV, or by 0.3 for an early metal's d and 0.7 for a metal's p."}, "notes": ["Our DFT code projects the states on free atoms' orbitals, made orthogonal by Löwdin's method, and our own script averages over energy, so counts and shares are approximate.", "A shell's centre is the mean energy of the middle 80% of its filled states, over all its element's atoms, and its marks are the means around their 10% and 90% points. Its count includes its share of the bonds, so a formally empty shell has one too.", "Energies are from the Fermi level, and states are counted down to −12 eV, or −17 for Sc 3d, Zr 4d, Ga 4s and Ga 4p. A shell may have gaps between its marks, so its centre is a mean and needn't be a level. Weight in a distant band can pull a mark far out, and the centre too.", "Densities of states are of both spins, and are converged to about 5%, except beside narrow peaks and in dips. Those at the Fermi level are averaged over about 0.1 eV, so beside a steep edge they take in its tail.", "The rest of the states lies in shells that aren't named, such as most elements' outer s, or in no orbital, as between the atoms. Most metals' empty p shells aren't projected on, so their neighbours' counts and shares take in part of that weight.", "The d shell of Sc is wide enough to take in part of the neighbours' states, so its weight in the filled states and at the Fermi level can be too high.", "These states are calculated without spin–orbit coupling, which would split Pt 5d."], "structure": {"cell": {"a": 4.198, "b": 3.51, "c": 10.34}, "sites": [["Sc", "2a", 0, 0, 0], ["Zr", "2b", 0.5, 0, 0.2906], ["Pt", "2b", 0.5, 0, 0.5584], ["Ga", "2a", 0, 0, 0.7245]], "relaxed_in": "r²SCAN", "starting_structure": "a calculated one from the Alexandria database"}, "values": {"filled_shells": {"Sc 3d": {"electrons_per_atom": 1.7, "centre_eV": -2.23, "lower_mark_eV": -5.1, "upper_mark_eV": -0.3}, "Zr 4d": {"electrons_per_atom": 3.0, "centre_eV": -2.08, "lower_mark_eV": -5.3, "upper_mark_eV": -0.3}, "Pt 5d": {"electrons_per_atom": 8.9, "centre_eV": -3.85, "lower_mark_eV": -4.7, "upper_mark_eV": -2.5}, "Ga 4s": {"electrons_per_atom": 1.2, "centre_eV": -6.73, "lower_mark_eV": -8.3, "upper_mark_eV": -2.7}, "Ga 4p": {"electrons_per_atom": 2.6, "centre_eV": -2.43, "lower_mark_eV": -5.3, "upper_mark_eV": -0.5}}, "states_at_the_fermi_level_per_eV_per_atom": 0.68, "mean_states_per_eV_per_atom_in_ranges_from_the_fermi_level": {"−1.5 to 0 eV": 0.71, "−0.3 to 0 eV": 0.55, "0 to 0.3 eV": 0.61, "0 to 1.5 eV": 0.74}, "shares_at_the_fermi_level_percent": {"Zr 4d": 38, "Sc 3d": 25, "Ga 4p": 16, "Pt 5d": 7, "the rest": 14}, "states_at_the_fermi_level_per_eV_per_atom_of_its_element": {"Sc 3d": 0.69, "Zr 4d": 1.03, "Pt 5d": 0.18, "Ga 4s": 0.01, "Ga 4p": 0.42}}, "ground_state": {"method": "r²SCAN", "program": "our DFT code", "energy_above_hull_meV_per_atom": 66, "magnetic_order": "none"}, "notes_on_the_results": {"notes": ["Within 1.5 eV of the Fermi level the density of states, per eV and atom and averaged over about 0.1 eV, is highest (1.12) at +0.90 eV. Within 1.5 eV of the Fermi level it is lowest (0.43) at −0.30 eV."]}, "run_times": {"this_property": ["Our DFT code, r²SCAN single point with density of states (4 atoms, 1,089 k-points, 6,400-point k-mesh for the density of states): 30 s on 16 vCPUs (AMD EPYC)."]}}